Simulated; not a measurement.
{"fragment": "RhCl(CO)2", "formula": "RhC2O2Cl", "covered_by": "Al*, 16 in the cell, or 15.8 a nm²", "face": "RhAl(110)", "about": "Part of a network of reactions for the thermal atomic layer deposition of RhAl on itself. The slab was cut from the crystal at rev-vdW-DF2's lattice (a = 2.990 Å), and is 6.4 Å thick, with its lowest 50% of atoms held and Al and Rh outermost. In rev-vdW-DF2 it had the lowest surface energy of 8 endings of 5 low-index faces that aren't polar, each in its smallest cell, at chemical potentials midway between those of the film's equilibria with its two neighbouring solids. In rev-vdW-DF2's tests of this slab with Cl, CO and an adatom, a finer k-mesh than the energies' moved an energy of adsorption by up to 0.04 eV (2.3%), a wider cell (where the site was the same) by 0.009 eV (0.5%), and more held layers by 0.06 eV (3.7%), where the percentages are of those energies' mean size.", "method": "Plane-wave PAW DFT in our DFT code. rev-vdW-DF2 made the structures and vibrations, from starts that learned potentials proposed, and r²SCAN+rVV10, optB88-vdW and RPBE are single points on those structures. optB88-vdW is close kin to rev-vdW-DF2, so their agreement shows little. RPBE has no dispersion, so it binds large fragments too weakly, to the slab and to each other. A star marks what is adsorbed. Energies are electronic, with no zero-point energy unless they say so. PET-MAD ran with D3 dispersion. The slab is Al32Rh32, with its lowest 32 atoms held, in a cell of 1.01 nm² by 25 Å, with a dipole correction. Its k-mesh is 2×2 shifted for structures and 3×3 for energies, which are extrapolated from a Gaussian smearing of 0.2 eV. Each energy had a search for lower electronic states. rev-vdW-DF2's also tested for a magnet, and the other methods have spin only where it found one. In a bond or a structure the slab's atoms are marked (s) and the layer's (l), and z is from the slab's highest atom under the layer alone. Atoms count as bonded within 1.22 times the sum of their covalent radii plus 0.1 Å, and hollows of different stacking aren't told apart. Wavenumbers are with the slab held still, so by the reduced mass the stretch of a bond to one of its atoms is too low, by up to about half where that atom is much the lighter. The layer is held still too, so the stretch of a heavy atom's bond to one of its light atoms can be several times too low. The layer serves as the surface. Its atoms stay near their places in the lowest arrangement found in which all touch the slab, and none of the slab's moves by over about 1.8 Å. Each energy is taken against that layer alone. Whatever the equation names is added to the whole layer. Whether such a layer would form, or last at a process's temperature, isn't tested here.", "the_layer_alone_in_rev-vdW-DF2": {"copies_by_their_bonds": {"Al to 1 Al and 1 Rh": 4, "Al to 1 Al and 2 Rh": 4, "Al to 2 Al and 1 Rh": 4, "Al to 2 Al": 2, "Al to 2 Al and 2 Rh": 2}, "contacts_of_bonding_length_between_copies": {"Al–Al": 48}}, "known_errors": ["Against 9 binding energies of H, O and small molecules on Ru, Rh and Ir, derived from measurements, the mean absolute error was 0.33 eV (29% of the mean size) in rev-vdW-DF2, 0.49 (43%) in r²SCAN+rVV10, 0.33 (29%) in optB88-vdW and 0.29 (25%) in RPBE. In rev-vdW-DF2, all of them were too strong. RPBE's error is mostly that of NH₃ and two alkanes, which it binds too weakly or not at all. In rev-vdW-DF2, 7 differences between them of over 0.2 eV (0.61 on average) were 25% off, and 100% had the right sign. So rev-vdW-DF2 missed our pass mark (0.2 eV and 25%, with differences under 50% off and 85% right in sign). Trends between faces are barely tested. No measured case had a halogen, a precursor or a large ligand, or was on Mo or a compound.", "In all 26 whole reactions that were checked against tabulated enthalpies (of metal halides, carbonyls and RuO₄), all four methods put the way from the gaseous precursor to the film too far uphill, by a mean 1.6 to 1.9 eV a molecule (47% to 57% of the mean size). Their spread doesn't show this error, and how it's shared among the steps is unknown.", "That check is of clean faces. Among spectators only two values were checked, water's binding among O on Ru and CO's barrier to burning among O on Rh (with 0.44 of a layer, against the measured 0.5), and the mean absolute error was 0.18 eV (20% of the mean size) in rev-vdW-DF2, 0.33 (37%) in r²SCAN+rVV10, 0.18 (21%) in optB88-vdW and 0.27 (30%) in RPBE. These are too few for a pass.", "A lower arrangement may exist. A fragment that is no step's reactant has seldom had such a start.", "Of 161 random states and tops on covered faces, a search twice as long from another seed found one lower by over 0.1 eV for 29 (18%), by 1.12 eV at most, and only a higher one for 25. It found one for 1 of the 2 that had none.", "In 14 random cases with no spin in the narrower cells, VASP's r²SCAN+rVV10 gave the saddles' heights over their two ends within 0.008 eV of this program's on average (1.0% of their mean size), and 0.04 eV at worst."], "search": "The learned potential PET-MAD relaxed 112 starts, and then 96 changes to the lowest. The starts brought the free molecule down onto the layer, and as that could bond its centre to the surface, 72 more were docked. Another learned potential relaxed the lowest again, with more starts. DFT relaxed 6 of the proposed structures.", "reaction": "RhCl(CO)2(g) → RhCl(CO)2*", "its_energy_eV": {"covered": {"rev-vdW-DF2": -3.68, "r²SCAN+rVV10": -3.67, "optB88-vdW": -3.86, "RPBE": -2.71, "range": "1.15 eV, 33% of their mean size (0.19 eV without RPBE)", "signs": "agree"}}, "in_rev-vdW-DF2": {"bonded": "Rh to 4 Al; Cl to 1 Al", "bonds_to_the_slab_Å": {"Rh1–Al(l)": [2.46, 2.5, 2.6, 2.99], "Cl6–Al(l)": [2.18]}, "own_bonds_Å": {"Rh1–C2": 1.94, "C2–O3": 1.15, "Rh1–C4": 1.92, "C4–O5": 1.15}, "bader_charge_e": -2.34, "bader_charges_e": {"Rh1": -1.17, "C2": 0.92, "O3": -1.13, "C4": 0.92, "O5": -1.12, "Cl6": -0.77}, "work_function_eV": {"the_layer_alone": 4.21, "with_it": 5.04}, "structure_Å": "Rh1 0.00 0.00 4.47; C2 0.78 -1.56 5.32; O3 1.29 -2.49 5.78; C4 0.01 1.63 5.48; O5 0.08 2.64 6.04; Cl6 -2.66 -0.62 5.39; Al(l) 1.99 0.69 3.20; Al(l) -0.73 1.41 2.54; Al(l) -2.66 -0.52 3.21; Al(l) 0.20 -1.04 2.10"}, "notes": ["So that value says nothing of the layer's effect, and isn't given."], "doubts": ["Some of these results are doubtful; see the notes after them."], "notes_on_the_results": {"doubts": ["RhCl(CO)2* moves an atom of the slab or the layer by 0.84 Å, so it doesn't simply lie on the face as that was cut.", "In rev-vdW-DF2 5 of 6 starts of RhCl(CO)2* didn't stay as they were. The lowest of those became Rh(CO)2* + Cl*, 1.17 eV below the given state, which may be short-lived.", "On PET-MAD 30 of 112 starts of RhCl(CO)2* broke up, so it may split as it lands. Its state is only the lowest that stayed whole."]}, "run_times": ["a search for a fragment's layers with the learned potential PET-MAD (84 atoms): 952 s on 16 vCPUs (AMD EPYC).", "anneals by molecular dynamics, and relaxations with a learned potential, and not DFT (80 atoms): 127 s on one shared H100.", "relaxations with a learned potential, and not DFT, 2 runs (80 to 86 atoms): 1 to 52 s each on one shared H100.", "rev-vdW-DF2 relaxation of a slab in our DFT code, 9 runs (80 to 86 atoms): 39 to 609 s each on 16 vCPUs (AMD EPYC, Intel Xeon).", "rev-vdW-DF2 single point on a slab in our DFT code, with a search for lower electronic states, 4 runs (80 to 86 atoms): 18 to 282 s each on 16 vCPUs (AMD EPYC, Intel Xeon).", "a search for a fragment's poses with the learned potential PET-MAD (86 atoms): 1,360 s on 16 vCPUs (AMD EPYC).", "r²SCAN+rVV10 single point on a slab in our DFT code, with a search for lower electronic states, 2 runs (80 to 86 atoms): 83 to 91 s each on 16 vCPUs (AMD EPYC).", "optB88-vdW single point on a slab in our DFT code, with a search for lower electronic states, 2 runs (80 to 86 atoms): 31 to 45 s each on 16 vCPUs (AMD EPYC, Intel Xeon).", "RPBE single point on a slab in our DFT code, with a search for lower electronic states, 2 runs (80 to 86 atoms): 23 to 141 s each on 16 vCPUs (AMD EPYC, Intel Xeon).", "rev-vdW-DF2 force constants of an adsorbate by finite differences in our DFT code (86 atoms): 486 s on 16 vCPUs (AMD EPYC)."]}